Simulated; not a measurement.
{"formula": "CsSbF6", "space_group": "R-3", "property": "point defect", "of": {"defect": "Ba on Cs's site"}, "method": {"name": "HSE06 supercell at one k-point, with the atoms held where r²SCAN left them after a search in PBEsol, and corrected for its size", "program": "VASP 6.6.1, with our DFT code for the band gap and the permittivities, and pydefect 0.10.1 for the correction"}, "notes": ["Charges from +1 to −3 were calculated, in a supercell of 48 atoms whose images lie 9.5 Å apart. There, at one mean-value k-point, away from Γ, VASP relaxed 20 defect structures with PBEsol, and then, with r²SCAN, the best at each charge that the defect held. A relaxation stops, often at its first step in the second functional, once it is predicted to gain under 4 meV more in the first or 8 meV in the second, and that gain is counted. One that runs out of steps may have up to 50 meV left. The size correction (after Kumagai and Oba) uses a static permittivity of 4.6 to 4.8 by axis.", "The remaining notes are on the crystal's structure and ground state.", "The gap of a halide in r²SCAN is typically 25 to 35% too narrow, by our tests."], "caution": "Some of these results are doubtful; see the notes after them.", "structure": {"cell": {"a": 7.867, "c": 8.088}, "sites": [["Cs", "3a", 0, 0, 0], ["Sb", "3b", 0, 0, 0.5], ["F", "18f", 0.051, 0.2156, 0.6376]], "relaxed_in": "r²SCAN", "starting_structure": "a measured one from the Crystallography Open Database"}, "values": {"stable_charges": null, "transition_levels": null}, "ground_state": {"method": "r²SCAN", "program": "our DFT code", "energy_above_hull_meV_per_atom": 0, "magnetic_order": "none"}, "notes_on_the_results": {"notes": ["VASP then ran HSE06 on five of the defect's structures and on the perfect cell, with the atoms held. Those are the states that were stable in r²SCAN or might become so, and the hybrid hasn't tested any other charge. The valence-band top is the perfect cell's highest level, moved by r²SCAN's step from its k-point to the true top, and the gap of 7.9 eV is HSE06's by our DFT code. These values leave out spin–orbit coupling, which hardly changes the ground state's gap.", "Its levels in HSE06 aren't settled, since not every run finished soundly.", "Counting from the valence-band top, the study from r²SCAN's energies, in the same gap, has (+1/0) at 5.30 eV; (0/−1) unsettled at 7.69 eV; (−1/−3) at 7.74 eV. That study's energy at a charge of 0 isn't plain r²SCAN's, whose self-interaction tends to spread a carrier. The trapped electron's energy is taken from its orbital, as calculated in the same structure without that carrier. Not all of that study's levels are settled.", "These further numbers aren't settled. By HSE06's own states, at +1, 0, −1 and −3, (+1/−1) lies 1.33 eV below the conduction-band bottom, the metastable (+1/0) lies 1.10 eV below the conduction-band bottom and (−1/−3) lies 0.10 eV below the conduction-band bottom."], "on_the_method": {"known_error": "Twenty donors' levels were 0.13 eV from measured ones on average, but the eight deeper than 0.1 eV were 0.3 off and the worst 1.2."}}, "run_times": {"this_property": ["Our DFT code, r²SCAN single point (8 atoms, 81 k-points): 8 s on 4 vCPUs (Intel Xeon).", "Our DFT code, HSE06 single point with band energies (8 atoms, 54 k-points, bands at 1 k-point): 19 s on 16 vCPUs (AMD EPYC).", "Our DFT code, r²SCAN single point with band energies (8 atoms, 128 k-points, bands at 4 k-points): 13 s on 4 vCPUs (Intel Xeon).", "Our DFT code, r²SCAN DFPT Γ-point phonons, permittivity and Born charges with their ground state (8 atoms, 81 k-points, further k-points of its own for the field's response): 20 s on 16 vCPUs (AMD EPYC).", "pydefect, finite-size charge corrections, 28 runs: 2 to 3 s each on 4 vCPUs, summing to 60 s.", "Its runs, timed or not, include those on the perfect crystal, and the semilocal search for the defect's structures."]}}